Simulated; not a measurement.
{"formula": "SrAgAsO4", "space_group": "Cmcm", "property": "Seebeck coefficient against doping and temperature", "of": {"carriers": "electrons"}, "method": {"name": "Boltzmann equation at a constant relaxation time, on r²SCAN's bands with spin–orbit coupling", "program": "The DFT code and BoltzTraP2 26.3.1", "known_error": "In our only tests with gaps over 1 eV in r²SCAN, on three oxides and TiCoSb, whose gaps reach 2.2 eV, it fell short of all 14 measured coefficients, typically by a third."}, "notes": ["BoltzTraP2 interpolated the bands from 201 k-points that symmetry leaves distinct, and misses further points near the edges by about 1 meV.", "Each mass is that of one parabolic band with as many electrons and the same conductivity or Seebeck coefficient.", "The values without an axis are for grains of all orientations side by side.", "While one sign of carrier conducts, the coefficient depends on how the relaxation time changes with energy, and not on its length. The second set of values has scattering in proportion to the density of states, which in doped crystals missed measurements by more, nearly always falling short, and sometimes had the wrong sign.", "The highest power factor is sought among the dopings of 10¹⁷ to 10²¹ per cm³ that give the coefficient the carriers' own sign, and leave the Fermi level within 0.5 eV of the gap.", "Doping only moves the Fermi level in the static crystal's bands, which is crude at 10²¹ per cm³. Phonon drag and polarons are left out, and whether the crystal can be so doped or so heated isn't calculated.", "The remaining notes are on the crystal's structure and ground state.", "r²SCAN puts Cu's and Ag's filled d levels too high, so such a compound's gap is typically 0.8 to 1.5 eV too narrow, and can close."], "caution": "Some of these results are doubtful; see the notes after them.", "structure": {"cell": {"a": 6.1, "b": 9.677, "c": 7.206}, "sites": [["Ag", "4c", 0, 0.3146, 0.25], ["Sr", "4a", 0, 0, 0], ["As", "4c", 0, 0.647, 0.25], ["O", "8f", 0, 0.2521, 0.5593], ["O", "8g", 0.2231, 0.541, 0.25]], "relaxed_in": "r²SCAN", "starting_structure": "a calculated one, made by putting other elements into a structure from the Materials Project or the Crystallography Open Database and relaxing it with the learned potential PET-OMat"}, "values": {"net_doping_per_cm3": [1e+18, 1e+19, 1e+20, 1e+21], "seebeck_coefficient_microvolt_per_K": {"300 K": [-372, -184, -55, null], "600 K": [-462, -268, -103, null], "900 K": [-516, -319, -141, null]}, "seebeck_coefficient_with_scattering_by_density_of_states_microvolt_per_K": {"300 K": [-323, -144, -34, null], "600 K": [-413, -221, -68, null], "900 K": [-465, -270, -100, null]}, "seebeck_coefficient_by_axis_microvolt_per_K": {"a": {"300 K": [-372, -184, -55, null], "600 K": [-462, -268, -103, null], "900 K": [-516, -320, -141, null]}, "b": {"300 K": [-372, -184, -55, null], "600 K": [-462, -268, -103, null], "900 K": [-516, -320, -142, null]}, "c": {"300 K": [-372, -184, -54, null], "600 K": [-462, -267, -102, null], "900 K": [-515, -319, -141, null]}}, "conductivity_over_relaxation_time_1e18_per_ohm_m_s": {"300 K": [0.073, 0.73, 6.9, null], "600 K": [0.071, 0.71, 6.8, null], "900 K": [0.069, 0.69, 6.6, null]}, "conductivity_over_relaxation_time_by_axis_1e18_per_ohm_m_s": {"a": {"300 K": [0.056, 0.56, 5.3, null], "600 K": [0.055, 0.55, 5.2, null], "900 K": [0.053, 0.53, 5.1, null]}, "b": {"300 K": [0.066, 0.66, 6.2, null], "600 K": [0.064, 0.64, 6.1, null], "900 K": [0.063, 0.62, 6.0, null]}, "c": {"300 K": [0.097, 0.96, 9.1, null], "600 K": [0.094, 0.94, 8.9, null], "900 K": [0.091, 0.91, 8.7, null]}}, "fermi_level_above_the_conduction_band_bottom_eV": {"300 K": [-0.04, 0.03, 0.19, null], "600 K": [-0.15, -0.02, 0.18, null], "900 K": [-0.27, -0.08, 0.16, null]}, "conductivity_mass_in_electron_masses": {"300 K": [0.38, 0.39, 0.41, null], "600 K": [0.4, 0.4, 0.42, null], "900 K": [0.41, 0.41, 0.43, null]}, "seebeck_mass_in_electron_masses": {"300 K": [0.39, 0.39, 0.4, null], "600 K": [0.39, 0.39, 0.4, null], "900 K": [0.4, 0.4, 0.4, null]}, "highest_power_factor_over_relaxation_time_1e10_W_per_m_K2_s": {"300 K": 2.6, "600 K": 7.3, "900 K": 13}, "doping_at_that_power_factor_per_cm3": {"300 K": 2e+19, "600 K": 6e+19, "900 K": 1e+20}, "seebeck_coefficient_at_that_power_factor_microvolt_per_K": {"300 K": -133, "600 K": -132, "900 K": -136}, "gap_of_these_bands_eV": 1.9}, "ground_state": {"method": "r²SCAN", "program": "dft", "energy_above_hull_meV_per_atom": 37, "magnetic_order": "none"}, "notes_on_the_results": {"notes": ["The bands have a gap of 1.90 eV, against a gap of 1.93 eV without spin–orbit coupling.", "Within 0.3 eV of their bottom, the conduction bands have minima at Γ (one valley).", "A null Seebeck coefficient at one doping is where the Fermi level would lie over 0.5 eV beyond the gap, which wasn't calculated."]}, "run_times": {"this_property": ["r²SCAN+SOC single point with band energies, 3 runs (14 atoms, 48 k-points): from 16 s (bands at 40 k-points) to 39 s (bands at 156 k-points) on 16 vCPUs (AMD EPYC), summing to 79 s.", "BoltzTraP2, band interpolation and Boltzmann transport (14 atoms, 7 bands, 201 irreducible k-points): 4 s on 4 vCPUs (Intel Xeon).", "BoltzTraP2, band interpolation and search for valleys (14 atoms, 7 bands, 201 irreducible k-points): 2 s on 4 vCPUs (AMD EPYC).", "Together these used 21 vCPU-minutes."]}}